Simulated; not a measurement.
{"title": "A matched pair for the selective deposition of Ni: NiCp₂, with aniline as the inhibitor, on TiN(100) and on Si₃N₄", "precursor": "NiCp₂ [bis(cyclopentadienyl)nickel]", "inhibitor": "aniline", "co-reactant": "H₂ [hydrogen]", "series": ["Selective deposition: each precursor, after aniline, on two surfaces. The first is bare TiN(100), and the second is amorphous Si₃N₄ with 4.3 NH₂ and 4.3 NH per nm²"], "method": "Plane-wave PAW DFT, on periodic slabs. Learned potentials quenched any glass and proposed the poses and paths, and r²SCAN+rVV10 refined the lowest, so it gives the structures, bond lengths and charges. The other functionals' energies are single points on those structures, with hybrids only where the slab has a gap. A lower pose or path may exist, and only a few sorts of first reaction were searched. On a layer those were up to three sorts at what is left of the surface, and one attack on the inhibitor.", "known_errors": "Such calculations failed our test of whether they predict a measured selectivity. A kinetic rule, which we fixed beforehand, turned their energies into a call of growth on one surface, on the other, or with no selectivity. It was right for 22 of 50 published cases (44%), where always saying “no selectivity” is right for 25. Of the 25 selective cases it got 6 and had 3 backwards, and it called 9 of the other 25 selective. Where all the functionals agreed it was right for 19 of 38. On 24 further cases it got 11, as does that same guess. This tests the slabs, the energies and that rule together, and says nothing of any one energy's accuracy. The simpler comparisons of rates that are given here weren't tested themselves, and neither they nor the methods' agreement should be read as a forecast of whether or where a film grows. Each surface is one small, ideal patch, which is taken to stay as it is. A rate is that of the most reactive site that was found, however scarce, so a face with few such sites can seem as reactive as one with many. Steps, grain boundaries, dirt, later reactions, the precursor's decomposition in the gas and the growth of nuclei are left out, so a ratio of first steps' rates isn't a film's selectivity. This method's transition states missed our check against measurements: r²SCAN+rVV10 put 18 of 19, mostly of small molecules on silicon and metals, lower against the gas than experiments do, and was off by 0.38 eV on average (76% of their mean size, or 3.7 decades in a rate at 250 °C), and rev-vdW-DF2 by 0.30 eV (59%). A second check judged r²SCAN+rVV10's mean errors by pass marks that we fixed beforehand. Its measurements are mostly of small molecules, and its desorptions mostly of weakly bound ones, near 200 K. The 55 free-energy barriers to desorption from metals were 22% off, mostly too high, which passes, but is no better than guessing one value for all (rev-vdW-DF2 was 30% off, mostly too low, and misses). Without Au and Ag r²SCAN+rVV10's error is 32%, which would miss. The 31 on bare oxides and graphite were 18% off, which passes (rev-vdW-DF2 was 29% off, and misses). The 20 prefactors of desorption were 1.5 decades off, mostly too high, which only just passes, but is no better than guessing one value for all. The 16 free-energy barriers to a first reaction on metals were 26% off, mostly too low, which misses (rev-vdW-DF2 was 26% off, mostly too low, and misses). The 14 free-energy barriers to a layer's decomposition on metals were 51% off, mostly too high, which misses, and is no better than guessing one value for all (rev-vdW-DF2 was 50% off, and misses). The worst was four times too high, in a perfect layer that left its fragments no free site, and 3 more layers gave no value. The 10 chances that a precursor reacts at a collision were 4.2 decades off, too high in 8, which misses, and is no better than guessing one value for all (rev-vdW-DF2 was 4.0 decades off, too high in 8, and misses). About half of those references are our estimates from the dose that saturates a face, whereas the calculation is for its best site. The 12 chances that H₂ or CH₄ reacts at a collision with a metal were 1.6 decades off, too high in 12, which passes (rev-vdW-DF2 was 1.0 decades off, too high in 10, and passes). The 43 full layers' densities were 27% off, which misses. On metals the outcome was right for 42 of 43 molecules that react on heating, and 18 of 27 that leave whole, which misses. Another 5 of its slowest cases hadn't ended. No rate was checked for a precursor of Mo, Ru or Hf, on a native oxide, or for any precursor on a layer. The Si₃N₄ slab isn't in its lowest form. The values here count from the slab as it was prepared, unless they say otherwise.", "definitions": "Energies are electronic ones, in eV, with no zero-point term. A binding energy, a top and a reaction energy count from the surface and the molecule apart, and are negative where they lie lower. A reaction's top is its highest saddle, or what stands in for one, and its products may lie higher still. Its barrier is that top above the whole molecule's bound state, as it's given. No barrier was searched between that state and the gas or a path's start, so the desorption barrier is taken as the binding's size. A reaction's values are those of the site where its path was followed, and its product may lie lower at another. A table of the fastest reaction's rates takes each method's own fastest at each temperature. But on a layer each reaction's way in from the gas was followed too, and gives the top where it's the harder step. A layer's loss counts from the intact layer, with any co-reactant apart. It's that of one of the better-held molecules, so a weaker one may go sooner, and the last ones later. A method that has no value for it is given r²SCAN+rVV10's in the fates. Those and the uptakes are a freshly dosed layer's, before any co-reactant. A star marks what is bound to the surface, and ·H a molecule or ligand that has taken up a hydrogen.", "rates": {"about": "Rates are by transition-state theory, from each named method's energies on r²SCAN+rVV10's structures, with a value for each temperature. The spread is the range of the methods' logarithms. rev-vdW-DF2 and optB88-vdW are close kin, so their agreement shows little. Gases are ideal, with their translation, rigid rotation, symmetry number and spin. Calculated vibrations are r²SCAN+rVV10's harmonic ones, of the whole molecule and of the surface's light atoms that it engages. A small imaginary one counts as real, and any under 50 cm⁻¹ is raised to that. Estimated vibrations come from a rule of ours, which turns a gas's rigid motions into soft vibrations and is fitted to calculated ones, so their prefactors are only typical ones. On 919 calculated states, most of them outside that fit, it misses the free energy's thermal part by 12% on average (about 13-fold in a rate at 280 °C), and by far more with bulky ligands, so it's shifted to match a like calculated state where there is one. For a bulky precursor that is bonded or reacting on an insulator's layer, that shift instead comes from fits of ours to how tightly its structure is held, made on about 4,000 calculated states. With each face left out in turn, they miss those states' thermal part by 5% on average (about threefold in a rate at 250 °C). They're less sure in the most crowded states, and at a top that is no saddle. On a conductor's layer the same fits are used, and are less sure, since they were made on insulators. They're corrected there by half of their mean miss on the clean face, for that precursor or else for others. Every site is taken to cover 0.2 nm², to match the calculated one, to ignore its neighbours and to trap each molecule that strikes it while it's empty. Desorption follows from that by detailed balance. “At once” marks a constant over kT/h, about 10¹³ s⁻¹, where this theory fails and no spread is given. A reaction's rate is how fast an unreacted site is converted for good, if that were its only reaction. A product can fall back until its by-product leaves, or until a further step uses it up, which is assumed to take a second. Only the time that a site spends unreacted is counted, so a rate can exceed that step's. A layer's group that leaves as a molecule counts as lost only once it's in the gas. An H atom that splits off an arriving molecule on a metal is assumed not to return. The rate includes the wait for a molecule, so it can't exceed the collisions, and methods that all reach that limit may still differ on the barrier. Tunnelling, other conformers and a weakly bound molecule's free gliding are left out, so the spread isn't the whole error. These are single steps on an ideal face, and not rates of growth.", "celsius": [150, 250, 350], "pressures_Pa": {"precursor": 10, "inhibitor": 100, "co-reactant": 100}}, "surfaces": {"TiN(100)": {"is": "bare TiN(100)", "work_function_eV": {"r²SCAN+rVV10": 2.79}}, "Si₃N₄": {"is": "amorphous Si₃N₄ with 4.3 NH₂ and 4.3 NH per nm²", "note": "This is one patch of 1.2 nm² of one glass, whose sites differ from each other and from other patches'. Its top has tetrahedra that share an edge, which may be unusually reactive.", "slab's_band_edges_from_the_vacuum_eV": {"r²SCAN+rVV10": {"highest_filled": -4.53, "lowest_empty": -0.76}, "HSE06-D3(BJ)": {"highest_filled": -5.15, "lowest_empty": -0.75}}}}, "precursor_on_the_clean_surfaces": {"TiN(100)": {"cell": "1.16 nm², 104 atoms before the gas, 3×3 k-points and 510 eV", "doubts": ["Some of these results are doubtful; see the notes after them."], "whole_molecule": {"held_by": "1 bond between its Ni and the face's N and 1 bond between its C and the face's Ti", "shortest_distances_Å": {"its Ni to the face's N": 1.82, "its C to the face's Ti": 2.61}, "its_most_stretched_bond": "Ni–C, by 107%", "bader_charge_of_the_bound_molecule_e": -0.89, "binding_energy_eV": {"r²SCAN+rVV10": -1.81, "rev-vdW-DF2": -1.93, "optB88-vdW": -2.13, "spread": "0.32 eV (18%)"}, "vibrations": "calculated"}, "fastest_reaction_by_r²SCAN+rVV10_at_250_C": {"equation": "NiCp₂ → Ni(C₅H₅)* + C₅H₅*", "doubts": ["Some of these results are doubtful; see the notes after them."], "sort": "scission of its Ni–C₅H₅ bond", "lengths_at_its_top_Å": {"Ni–C, parting": 3.18}, "bader_charge_of_the_gas's_atoms_at_its_end_e": -0.87, "reaction_energy_eV": {"r²SCAN+rVV10": -3.02, "rev-vdW-DF2": -3.05, "optB88-vdW": -3.22, "spread": "0.20 eV (7%)"}, "vibrations": "calculated and estimated", "log10_prefactor_per_second_at_250_C": 13.1, "notes_on_the_results": {"doubts": ["A constrained structure stands in for its transition state, so its rate is rough."]}}, "other_reactions": [{"equation": "NiCp₂ → C₁₀H₉Ni* + H*, by C–H scission, with the H going to the face's N", "doubts": ["Some of these results are doubtful; see the notes after them."], "r²SCAN+rVV10": {"reaction_energy_eV": -1.13}, "notes_on_the_results": {"doubts": ["At 250 °C its product mostly falls back.", "Another proposed path, which might be lower, came to nothing in DFT."]}}], "notes_on_the_results": {"doubts": ["The bound molecule has a bond far longer than in the gas (Ni–C, by 107%), so it's only loosely called whole. Its binding, and the barriers that count from it, are those of a molecule that has already opened or partly come apart."]}}, "Si₃N₄": {"cell": "1.16 nm², 105 atoms before the gas, 1×1 k-points and 510 eV", "whole_molecule": {"held_by": "no bond or hydrogen bond, going by distances", "shortest_distances_Å": {"its H to the face's H": 2.15}, "bader_charge_of_the_bound_molecule_e": 0.0, "binding_energy_eV": {"r²SCAN+rVV10": -0.72, "rev-vdW-DF2": -0.61, "optB88-vdW": -0.82, "HSE06-D3(BJ)": -0.77, "ωB97M-V": -0.79, "spread": "0.21 eV (29%)"}, "vibrations": "calculated", "desorption": {"log10_prefactor_per_second_at_250_C": 16.4, "log10_rate_constant_per_second": {"r²SCAN+rVV10": [9.1, 10.5, 11.5], "rev-vdW-DF2": [10.4, 11.5, 12.3], "optB88-vdW": [8.0, 9.6, 10.7], "HSE06-D3(BJ)": [8.4, 10.0, 11.0], "ωB97M-V": [8.3, 9.9, 10.9], "spread": [2.4, 1.9, 1.6]}}}, "fastest_reaction_by_r²SCAN+rVV10_at_250_C": {"equation": "N–H* + NiCp₂ → N–Ni(C₅H₅)* + CpH", "doubts": ["Some of these results are doubtful; see the notes after them."], "sort": "exchange of its C₅H₅ with the face's N–H", "lengths_at_its_top_Å": {"N–H, parting": 1.46, "H–C, forming": 1.32, "Ni–N, forming": 1.93}, "reaction_energy_with_the_by_product_in_the_gas_eV": {"r²SCAN+rVV10": 0.87, "rev-vdW-DF2": 0.79, "optB88-vdW": 0.61, "HSE06-D3(BJ)": 0.64, "ωB97M-V": 0.75, "spread": "0.26 eV (30%)"}, "the_same_with_the_product_settled_to_a_lower_form_which_the_rates_do_not_use_eV": {"r²SCAN+rVV10": 0.62, "rev-vdW-DF2": 0.65, "optB88-vdW": 0.48, "HSE06-D3(BJ)": 0.42, "ωB97M-V": 0.48, "spread": "0.23 eV (37%)"}, "desorption_barrier_of_the_by_product_eV": {"r²SCAN+rVV10": 0.86, "rev-vdW-DF2": 0.97, "optB88-vdW": 1.04, "HSE06-D3(BJ)": 0.3, "ωB97M-V": 0.37, "spread": "0.74 eV (86%)"}, "vibrations": "calculated", "log10_prefactor_per_second_at_250_C": 10.1, "notes_on_the_results": {"doubts": ["The total spin changes on its way, and that crossing wasn't calculated.", "A path with a saddle 0.33 eV lower was passed over, for its poorer product or its other stages."]}}}}, "inhibitor_on_the_clean_surfaces": {"TiN(100)": {"cell": "1.16 nm², 104 atoms before the gas, 3×3 k-points and 510 eV", "whole_molecule": {"held_by": "1 bond between its N and the face's Ti", "shortest_distances_Å": {"its N to the face's Ti": 2.37}, "bader_charge_of_the_bound_molecule_e": -0.05, "binding_energy_eV": {"r²SCAN+rVV10": -1.35, "rev-vdW-DF2": -1.16, "optB88-vdW": -1.31, "spread": "0.19 eV (14%)"}, "vibrations": "calculated", "desorption": {"log10_prefactor_per_second_at_250_C": 17.6, "log10_rate_constant_per_second": {"r²SCAN+rVV10": [2.8, 5.7, 7.6], "rev-vdW-DF2": [5.0, 7.5, 9.1], "optB88-vdW": [3.2, 6.0, 7.9], "spread": [2.2, 1.8, 1.5]}}}, "fastest_reaction_by_r²SCAN+rVV10_at_250_C": {"equation": "aniline → NHPh* + H*, by N–H scission, with the H going to the face's N", "doubts": ["Some of these results are doubtful; see the notes after them."], "sort": "scission of its N–H bond at the face's N", "lengths_at_its_top_Å": {"N–H, parting": 1.37, "H–N, forming": 1.25}, "bader_charge_of_the_gas's_atoms_at_its_end_e": -0.31, "vibrations": "calculated and estimated", "log10_prefactor_per_second_at_250_C": 12.7, "notes_on_the_results": {"doubts": ["By r²SCAN+rVV10 at 250 °C its H could return within a second, so its rate holds only if that H is carried off."]}}, "other_reactions": [{"equation": "aniline → C₆H₆N* + H*, by C–H scission, on the face's metal atoms", "doubts": ["Some of these results are doubtful; see the notes after them."], "notes_on_the_results": {"doubts": ["Its reaction energy is that of a lower form of the product, to which no way was calculated."]}}, {"equation": "aniline → C₆H₆N* + H*, by C–H scission, with the H going to the face's N", "notes_on_the_results": {"doubts": ["At 250 °C its product mostly falls back."]}}]}, "Si₃N₄": {"cell": "1.16 nm², 105 atoms before the gas, 1×1 k-points and 510 eV", "whole_molecule": {"held_by": "1 hydrogen bond between its H and the face's N", "shortest_distances_Å": {"its H to the face's N": 2.11}, "bader_charge_of_the_bound_molecule_e": -0.02, "binding_energy_eV": {"r²SCAN+rVV10": -0.89, "rev-vdW-DF2": -0.82, "optB88-vdW": -0.97, "HSE06-D3(BJ)": -0.98, "ωB97M-V": -0.91, "spread": "0.16 eV (18%)"}, "vibrations": "calculated", "desorption": {"log10_prefactor_per_second_at_250_C": 17.1, "log10_rate_constant_per_second": {"r²SCAN+rVV10": [7.8, 9.6, 10.8], "rev-vdW-DF2": [8.7, 10.3, 11.4], "optB88-vdW": [6.8, 8.8, 10.1], "HSE06-D3(BJ)": [6.8, 8.8, 10.1], "ωB97M-V": [7.6, 9.4, 10.7], "spread": [1.9, 1.5, 1.3]}}}, "fastest_reaction_by_r²SCAN+rVV10_at_250_C": {"equation": "aniline → NHPh* + H*, by N–H scission, opening one of the face's Si–N bonds", "sort": "scission of its N–H bond", "lengths_at_its_top_Å": {"N–H, parting": 1.36, "N–Si, parting": 1.89, "H–N, forming": 1.26, "N–Si, forming": 2.05}, "bader_charge_of_the_gas's_atoms_at_its_end_e": -0.46, "vibrations": "calculated", "log10_prefactor_per_second_at_250_C": 11.9}, "other_reactions": [{"equation": "NH₂* + aniline → NHPh* + NH₃", "r²SCAN+rVV10": {"reaction_energy_with_the_by_product_in_the_gas_eV": -0.27}}]}}, "inhibitor_layers": {"TiN(100)": {"form": "a layer of C₆H₆N from aniline, held by N–Ti bonds (aniline → C₆H₆N* + ½ H₂)", "doubts": ["Some of these results are doubtful; see the notes after them."], "molecules_in_the_cell": 8, "height_Å": 6.5, "bonds_to_the_face": {"N–Ti": {"for_each_molecule": 1.0, "mean_Å": 1.97}}, "share_of_the_face_hidden_from_above": 0.92, "widest_opening_from_above_Å": 0.9, "widest_opening_with_one_missing_Å": 2.0, "energy_of_adding_the_first_eV": {"r²SCAN+rVV10": -1.27, "rev-vdW-DF2": -0.99, "optB88-vdW": -1.19, "spread": "0.28 eV (22%)"}, "loss_by_H₂": {"equation": "C₆H₆N* + H₂ → aniline + H*", "note": "In r²SCAN+rVV10 its top is crossed far faster than this, and the rate is set by the escape of what leaves.", "reaction_energy_with_the_by_product_adsorbed_eV": {"r²SCAN+rVV10": -0.02, "rev-vdW-DF2": 0.06, "optB88-vdW": 0.09, "spread": "0.11 eV"}, "reaction_energy_with_the_by_product_in_the_gas_eV": {"r²SCAN+rVV10": 1.66, "rev-vdW-DF2": 1.6, "optB88-vdW": 1.86, "spread": "0.26 eV (16%)"}, "vibrations": "calculated", "log10_rate_per_molecule_per_second": {"r²SCAN+rVV10": [-11.3, -7.4, -4.8], "rev-vdW-DF2": [-10.7, -6.9], "optB88-vdW": [-13.8, -9.4, -6.5]}}, "notes_on_the_results": {"doubts": ["The program warned of the cell with 4 molecules (density in vacuum).", "The program warned of the cell with 5 molecules (density in vacuum).", "The program warned of the cell with 6 molecules (density in vacuum).", "The program warned of the cell with 7 molecules (density in vacuum).", "The program warned of the cell with 8 molecules (density in vacuum).", "The program warned of the cell with 9 molecules (density in vacuum).", "The program warned of the layer with a hole (density in vacuum)."]}}, "Si₃N₄": {"no_layer": "No layer was built, since by r²SCAN+rVV10 the whole molecule leaves within a second even at 100 °C, and no reaction that was found would leave a lasting product within an hour at 1 kPa and up to 400 °C."}}, "precursor_on_a_full_layer": {"TiN(100)": {"cell": "1.78 nm², with 264 atoms in the slab and its layer, 2×2 k-points and a cutoff of 510 eV", "not_searched": ["The clean face's reaction NiCp₂ → C₁₀H₉Ni* + H*, by C–H scission, with the H going to the face's N wasn't searched here."], "whole_molecule": {"held_by": "no bond or hydrogen bond, going by distances", "shortest_distances_Å": {"its C to an inhibitor's H": 2.65}, "bader_charge_of_the_bound_molecule_e": 0.01, "binding_energy_eV": {"r²SCAN+rVV10": -0.49, "rev-vdW-DF2": -0.43, "optB88-vdW": -0.61, "spread": "0.18 eV (37%)"}, "vibrations": "estimated", "desorption": {"log10_prefactor_per_second_at_250_C": 16.7, "log10_rate_constant_per_second": {"r²SCAN+rVV10": [12.1, 13.0, "at once"], "rev-vdW-DF2": [12.9, "at once", "at once"], "optB88-vdW": [10.7, 11.9, 12.6], "spread": [2.2, null, null]}}}}}, "precursor_on_a_layer_with_one_molecule_missing": {"TiN(100)": {"cell": "1.78 nm², with 251 atoms in the slab and its layer, 2×2 k-points and a cutoff of 510 eV", "not_searched": ["The clean face's reaction NiCp₂ → C₁₀H₉Ni* + H*, by C–H scission, with the H going to the face's N wasn't searched here."], "whole_molecule": {"held_by": "no bond or hydrogen bond, going by distances", "shortest_distances_Å": {"its H to an inhibitor's H": 2.21}, "height_of_its_Ni_above_the_undisturbed_layer's_highest_heavy_atom_Å": 2.0, "bader_charge_of_the_bound_molecule_e": 0.0, "binding_energy_eV": {"r²SCAN+rVV10": -0.69, "rev-vdW-DF2": -0.61, "optB88-vdW": -0.85, "spread": "0.24 eV (35%)"}, "vibrations": "estimated", "desorption": {"log10_prefactor_per_second_at_250_C": 16.7, "log10_rate_constant_per_second": {"r²SCAN+rVV10": [9.7, 11.1, 12.0], "rev-vdW-DF2": [10.8, 11.9, 12.7], "optB88-vdW": [7.9, 9.6, 10.7], "spread": [2.9, 2.3, 2.0]}}}, "fastest_reaction_by_r²SCAN+rVV10_at_250_C": {"equation": "[C₆H₅N]H* + NiCp₂ → [C₆H₅N]Ni(C₅H₅)* + CpH, where the inhibitor's group is in square brackets", "sort": "an attack at the inhibitor's own N–H", "lengths_at_its_top_Å": {"N–H, parting": 1.4, "H–C, forming": 1.32, "Ni–N, forming": 2.05}, "reaction_energy_with_the_by_product_in_the_gas_eV": {"r²SCAN+rVV10": 0.46, "rev-vdW-DF2": 0.53, "optB88-vdW": 0.29, "spread": "0.24 eV (52%)"}, "desorption_barrier_of_the_by_product_eV": "The products lie under 0.1 eV higher apart than where the path ended, which may be a strained state.", "vibrations": "estimated", "log10_prefactor_per_second_at_250_C": 10.3}}}, "comparison": {"about": "These are calculated steps on ideal slabs, and no forecast of whether or where a film grows, even where the methods agree. A rule that we built on such steps called 22 of 50 published cases of selective deposition rightly (44%), where always saying “no selectivity” gets 25. What follows comes from the same states as the rates above. The precursor's uptake is how often an empty site gains it for at least a second. Where the bound molecule stays that long, every collision is assumed to count, less any that a calculated saddle before that state turns back. Otherwise it's the collisions times the chance of its likeliest reaction that leaves its central atom there. It has a range where a product can fall back or carry that atom off, or where the whole molecule, if it ignored its neighbours, would fill most sites but leaves within a second, as the further step that uses that state up takes a second or no time. Where r²SCAN+rVV10 has a by-product leave within that second, its calculated exit is the further step, and gives no range. By our own criterion the inhibitor stays where a lone molecule takes the layer's form within 100 s at 100 Pa, and then can't return to the gas within a second. A form that loses an H to a metal, or an acidic one to a bare metallic nitride's N or a metal's adsorbed O (whose hop to the metal is assumed), stays instead unless it's over 0.2 eV uphill in free energy, with that H adsorbed or gone as H₂ at 0.1 Pa, and always where we lack the H's energy. The layer is then taken to be complete, unless heat removes one of its molecules, or takes one over the top of a scission on a metal (other than a β hydrogen's), within a second, which may only thin it, and the precursor then has no rate. Nor has it where a form that wouldn't last crosses such a top, or loses one of two fragments other than H, sooner than it returns to the gas. Otherwise, where no form stays the surface is taken to be clean, though a few molecules may still break there, and where only another form does, whose layer wasn't calculated, the precursor has no rate. A layer is full by our own cut-off on what a further molecule gains, and a missing molecule's site is as it was before the inhibitor came. Further bonds, cross-links and reactions of a molecule's leftover ligands are left out, and only a few sorts of loss were searched. A form that has given off a by-product is assumed not to return, though on a hydroxylated oxide it might, by taking a neighbouring OH's proton.", "the_inhibitor's_fate": {"TiN(100)": {"note": "These leave out its decomposition, which has no calculated rate.", "r²SCAN+rVV10": ["stays unless it decomposes", "stays unless it decomposes", "stays unless it decomposes"], "rev-vdW-DF2": ["stays unless it decomposes", "stays unless it decomposes", "stays unless it decomposes"], "optB88-vdW": ["stays unless it decomposes", "stays unless it decomposes", "stays unless it decomposes"]}, "Si₃N₄": {"r²SCAN+rVV10": ["reacts too slowly to stay", "reacts too slowly to stay", "reacts too slowly to stay"], "rev-vdW-DF2": ["reacts too slowly to stay", "reacts too slowly to stay", "reacts too slowly to stay"], "optB88-vdW": ["reacts too slowly to stay", "reacts too slowly to stay", "reacts too slowly to stay"], "HSE06-D3(BJ)": ["reacts too slowly to stay", "reacts too slowly to stay", "reacts too slowly to stay"], "ωB97M-V": ["reacts too slowly to stay", "reacts too slowly to stay", "reacts too slowly to stay"]}}, "log10_of_the_precursor's_uptake_on_TiN(100)_over_that_on_Si₃N₄": {"without the inhibitor": {"r²SCAN+rVV10": [15.1, 13.4, 12.3], "rev-vdW-DF2": [12.4, 11.2, 10.4], "optB88-vdW": [10.1, 9.4, 8.9], "spread": [5.0, 4.0, 3.4]}}, "at_250_C": {"the inhibitor": "By r²SCAN+rVV10, on TiN(100) the inhibitor stays unless it decomposes, and on Si₃N₄ it reacts too slowly to stay. On TiN(100) the layer's form lasts only if the H that it loses is carried off. On TiN(100) no rate is given for the layer's loss by heat.", "without the inhibitor": "By r²SCAN+rVV10, on TiN(100) the precursor binds by 1.8 eV and stays, and is assumed to be taken up at every collision, which is an upper limit, as any barrier on its way in is left out. On TiN(100) its bound state already has a bond far longer than in the gas, and so is partly reacted. On Si₃N₄ the precursor is taken up by reacting (N–H* + NiCp₂ → N–Ni(C₅H₅)* + CpH), at about 10^-9 s⁻¹. On Si₃N₄ that reaction may have an easier way than the one that is given, so the rate may be too low. Its calculated uptake is at least tenfold faster on TiN(100) by all 3 methods."}}, "run_times": {"about": "Measured hours of all the calculations that this pair draws on, most of which other records share. A card is a GPU.", "programs": ["dft", "dft", "PET-MAD-S 1.6.0", "simple-dftd3 1.7"], "r²SCAN+rVV10": {"core_hours": 2091.08}, "rev-vdW-DF2": {"core_hours": 132.84}, "optB88-vdW": {"core_hours": 139.37}, "HSE06-D3(BJ)": {"core_hours": 17.66, "card_hours": 0.05}, "ωB97M-V": {"core_hours": 42.25, "card_hours": 0.08}, "searches, and other runs": {"core_hours": 650.96, "card_hours": 0.2}}}